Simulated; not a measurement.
{"formula": "Ba2NiTeO6", "space_group": "R-3m", "property": "orbital make-up of the electronic states", "method": {"name": "r²SCAN+U (U = 2.4 eV on Ni), with Löwdin's projections of the states", "program": "our DFT code", "known_error": "In our tests on eleven compounds of Cr to Ni, VASP's U, which acts on other orbitals than our DFT code's, gave the d states 1 to 9 points more of the valence edge, in one made the lowest empty state another band's, and moved the d states' centre up by up to 0.4 eV and the anion's p down by up to 0.6 in the five where those were compared, while another choice of orbitals often changes a share by 10 to 60% of itself."}, "notes": ["Our DFT code projects the states on free atoms' orbitals, made orthogonal by Löwdin's method, and our own script averages over energy, so counts and shares are approximate.", "A shell's centre is the mean energy of the middle 80% of its filled states, over all its element's atoms, and its marks are the means around their 10% and 90% points. Its count includes its share of the bonds, so a formally empty shell has one too.", "What a shell has below the lowest energy that is counted, as in the 2s bands of N, O and F, is left out, so its count can be short.", "Energies are from the valence-band top, and states are counted down to −12 eV, or −17 for Ba 5p and Te 5s. A shell may have gaps between its marks, so its centre is a mean and needn't be a level. Weight in a distant band can pull a mark far out, and the centre too.", "The U lowers the filled states of the shell that it acts on and raises the empty ones, so these figures depend on its size.", "The shares of the highest filled and the lowest empty state are means over any states that are degenerate with them. Those within 0.3 eV can differ, since a flatter band nearby can outweigh that state.", "The rest of the states lies in shells that aren't named, such as most elements' outer s, or in no orbital, as between the atoms. Most metals' empty p shells aren't projected on, so their neighbours' counts and shares take in part of that weight.", "The empty d shell of Ba is projected on for the shares, and not for the counts.", "The d shell of Ba is wide enough to take in part of the neighbours' states, so its weight in the filled states can be too high.", "These states are calculated without spin–orbit coupling, which would split Ba 5p and Te 5p.", "The remaining notes are on the crystal's structure and ground state.", "In our tests on oxides of divalent Mn or Ni, the gap in r²SCAN with a U was mostly too narrow, by up to 1.8 eV.", "r²SCAN+U can choose the wrong magnetic order, or give one to a crystal that really has none."], "values": {"filled_shells": {"Ba 5p": {"electrons_per_atom": 5.9, "centre_eV": -10.63, "lower_mark_eV": -10.9, "upper_mark_eV": -9.6}, "Ni 3d": {"electrons_per_atom": 8.2, "centre_eV": -2.69, "lower_mark_eV": -5.0, "upper_mark_eV": -0.6}, "Te 5s": {"electrons_per_atom": 0.7, "centre_eV": -9.1, "lower_mark_eV": -10.3, "upper_mark_eV": -7.9}, "Te 5p": {"electrons_per_atom": 1.2, "centre_eV": -5.26, "lower_mark_eV": -6.0, "upper_mark_eV": -3.2}, "O 2p": {"electrons_per_atom": 5.2, "centre_eV": -2.15, "lower_mark_eV": -5.6, "upper_mark_eV": -0.4}}, "shares_within_0.3_eV_of_the_valence_band_top_percent": {"O 2p": 81, "Ni 3d": 16, "Ba 5d": 2, "the rest": 2}, "shares_within_0.3_eV_of_the_conduction_band_bottom_percent": {"Ni 3d": 51, "O 2p": 21, "Te 5s": 15, "Ba 5d": 1, "the rest": 12}, "shares_of_the_highest_filled_state_percent": {"O 2p": 83, "Ni 3d": 15, "the rest": 2}, "shares_of_the_lowest_empty_state_percent": {"Ni 3d": 61, "O 2p": 18, "Te 5s": 14, "Ba 5d": 1, "the rest": 7}}, "structure": {"cell": {"a": 5.815, "c": 28.67}, "sites": [["Ba", "6c", 0, 0, 0.1261], ["Ba", "6c", 0, 0, 0.2841], ["Ni", "6c", 0, 0, 0.4062], ["Te", "3a", 0, 0, 0], ["Te", "3b", 0, 0, 0.5], ["O", "18h", 0.1523, 0.8477, 0.4591], ["O", "18h", 0.1557, 0.8443, 0.0391]], "relaxed_in": "r²SCAN+U (U = 2.4 eV on Ni)", "starting_structure": "a measured one from the Crystallography Open Database"}, "ground_state": {"method": "r²SCAN+U", "program": "our DFT code", "energy_above_hull_meV_per_atom": 0, "magnetic_order": "antiferromagnetic"}, "notes_on_the_results": {"notes": ["The highest energy at which Ba 5p holds most of the states is −10.32 eV, and the next band begins 0.60 eV above that."]}, "run_times": {"this_property": ["Our DFT code, r²SCAN+U single point with density of states, 2 runs (40 atoms, 75 k-points, 600-point k-mesh for the density of states, spin-polarised): 5.0 to 5.4 min each on 16 vCPUs (AMD EPYC).", "Of these, the runs added for the analysis of the shells used 80 vCPU-minutes.", "Of these, the runs added for the analysis of the band edges used 86 vCPU-minutes."]}}